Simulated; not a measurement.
{"formula": "InAlSe3", "space_group": "Cmc2_1", "property": "spin–orbit splittings at the band edges", "method": {"name": "r²SCAN with spin–orbit coupling", "program": "dft", "known_error": "In our tests on 11 semiconductors with no atom heavier than tellurium, r²SCAN's split-off energies were typically 5% under the measured ones (in Carrier and Wei, arXiv:cond-mat/0403409), while its gaps are usually too narrow, and its spin splittings have had only one test against measurement (Sakano et al., arXiv:1205.3005)."}, "notes": ["The bands, and so the gap, were made self-consistent with spin–orbit coupling, with no atom moved.", "Coordinates of k are in the reciprocal axes of the conventional cell.", "The remaining notes are on the crystal's structure and ground state.", "The gap in r²SCAN+rVV10 is typically 20 to 30% too narrow, by our tests."], "structure": {"cell": {"a": 3.927, "b": 20.327, "c": 6.438}, "sites": [["In", "4a", 0, 0.1652, 0], ["Al", "4a", 0, 0.3828, 0.0633], ["Se", "4a", 0, 0.0638, 0.7053], ["Se", "4a", 0, 0.2784, 0.2465], ["Se", "4a", 0, 0.3973, 0.6995]], "relaxed_in": "r²SCAN+rVV10", "starting_structure": "a calculated one from the Alexandria database"}, "values": {"r²SCAN_gap_without_the_coupling_eV": 1.63, "r²SCAN_gap_with_the_coupling_eV": 1.58, "valence_top_at": "near k = (0.13, 0.41, 0)", "conduction_bottom_at": "Γ", "valence_spin_splitting_meV": 75, "conduction_spin_splitting_meV": 0, "conduction_spin_splitting_coefficient_α_eV_Å": 0.11}, "ground_state": {"method": "r²SCAN+rVV10", "program": "dft", "energy_above_hull_meV_per_atom": 8, "magnetic_order": "none"}, "notes_on_the_results": {"notes": ["Without the coupling, neither edge is a threefold level that lies clear of the other bands, so no split-off energy is given.", "Spins at the valence edge: the band's two branches lie 75 meV apart. The edge is a valley away from the k-points at which time reversal makes them meet, so it has no linear coefficient. Of such points the band comes nearest to the edge at Γ, 101 meV lower, near which its branches part by 2αk, with α of 0.37 eV Å along [0 1 0] and next to nothing across it.", "Spins at the conduction edge: the band's two branches lie within 1 meV of each other. Near Γ they part by 2αk, with a linear coefficient α of 0.11 eV Å along [0 1 0], 0.09 along [1 0 0], and next to nothing at right angles to both. The spins circle round the point at right angles to k, in Rashba's pattern. Their component along any one axis makes up at most 59% of their squared length, with each direction of k weighted by its splitting squared. Rashba's pattern makes up 99% of the spins' squared length, with the same weights.", "The remaining notes are on the crystal's structure and ground state.", "The crystal lies 8 meV per atom above another structure of this formula, one from the Materials Project in space group P6_1."]}, "run_times": {"this_property": ["r²SCAN single point, 2 runs (10 atoms): 11 s (36 k-points) and 26 s (144 k-points) on 4 vCPUs (AMD EPYC).", "r²SCAN single point with band energies, 2 runs (10 atoms, 36 k-points): 15 s (bands at 14 k-points) and 29 s (bands at 63 k-points) on 4 vCPUs (AMD EPYC).", "r²SCAN+SOC single point with band energies (10 atoms, 36 k-points, with a search for the band edges over many further k-points): 49 s on 16 vCPUs (AMD EPYC).", "Together these used 18 vCPU-minutes."]}}